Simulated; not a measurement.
{"formula": "Pd6CuGa5", "space_group": "P2/m", "property": "plasma frequency and Fermi velocity", "method": {"name": "r²SCAN", "program": "The DFT code and BoltzTraP2 26.3.1", "known_error": "In our tests on 28 metals, its plasma frequencies missed the measured ones by 13% in the median and were mostly too high, most of all in the magnets Fe and FeSn, at 1.7 and 2.6 times the measured."}, "notes": ["BoltzTraP2 interpolated the bands from 13874 irreducible k-points. The sums over the Fermi surface are at 300 K, without spin–orbit coupling. The plasma frequency is Drude's, unscreened. All electrons are taken to have one mean free path λ, which isn't calculated. Correlations that make electrons heavier are left out."], "values": {"plasma_frequency_eV": 6.92, "rms_fermi_velocity_1e5_m_per_s": 8.58, "resistivity_times_mean_free_path_1e-16_ohm_m2": 8.99, "lowest_plasma_frequency_eV": 6.76, "highest_plasma_frequency_eV": 7.03, "resistivity_times_mean_free_path_along_best_axis_1e-16_ohm_m2": 8.65, "resistivity_times_mean_free_path_along_worst_axis_1e-16_ohm_m2": 9.39}, "structure": {"cell": {"a": 4.294, "b": 6.146, "c": 6.809, "beta": 107.99}, "sites": [["Pd", "2i", 0, 0.2617, 0], ["Pd", "4o", 0.3286, 0.248, 0.6595], ["Cu", "1d", 0.5, 0, 0], ["Ga", "1e", 0.5, 0.5, 0], ["Ga", "2m", 0.1587, 0, 0.3145], ["Ga", "2n", 0.1688, 0.5, 0.3354]], "relaxed_in": "r²SCAN", "starting_structure": "a calculated one from the Alexandria database"}, "ground_state": {"method": "r²SCAN", "program": "dft", "energy_above_hull_meV_per_atom": 68, "magnetic_order": "none"}, "notes_on_the_results": {"notes": ["The plasma frequency is 7.03 eV at 5° from a, 6.97 along b and 6.76 at 5° from the normal to the ab plane, with a root mean square of 6.92. On their own k-mesh, these sums have 0.35 states per eV and atom at the Fermi level.", "The resistivity times λ is 8.65 × 10⁻¹⁶ Ω m² along a, 8.96 along b and 9.39 normal to the ab plane, with a harmonic mean of 8.99.", "The remaining notes are on the crystal's structure and ground state.", "The crystal's structure is within 0.1 Å of space group Cmmm."]}, "run_times": {"this_property": ["r²SCAN single point with band energies, 32 runs (12 atoms, 270 k-points): from 12 s (bands at 320 k-points) to 77 s (bands at 946 k-points) on 16 vCPUs, summing to 13 min.", "BoltzTraP2, band interpolation and Boltzmann transport, 4 runs (12 atoms, 8 bands): from 8 s (135 irreducible k-points) to 37 s (2,416 irreducible k-points) on 4 vCPUs (AMD EPYC), summing to 68 s.", "BoltzTraP2, band interpolation and Boltzmann transport, 2 runs (12 atoms, 8 bands): 2.0 min (6,622 irreducible k-points) and 12 min (13,874 irreducible k-points) on 32 vCPUs (AMD EPYC).", "Together these used 11 vCPU-hours."]}}